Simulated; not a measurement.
{"formula": "Fe3PtAl4", "space_group": "P4/mmm", "property": "magnetic moments under pressure", "method": {"name": "r²SCAN, from cells of slightly less and more volume with the shape and atoms relaxed, at 0 K", "program": "dft", "known_error": "In our tests of r²SCAN on three strongly magnetic metals, the net moment's fall with pressure was within 12% of the measured one in two of them, but three times too small in YFe₂, and in 29 crystals whose d ln m/d ln V was 1 or more, another meta-GGA found no magnetic order in half, and typically differed by a factor of two in the rest."}, "notes": ["The values leave out spin–orbit coupling.", "The remaining notes are on the crystal's structure and ground state.", "r²SCAN puts the magnetic metals Cr, Fe and Co too low in energy beside many of their compounds, so one that has been made can seem unstable, most of all where that element is among its competing phases.", "r²SCAN can give a metal moments that are too large, or that the real one lacks, and can choose the wrong order."], "structure": {"cell": {"a": 4.214, "c": 5.766}, "sites": [["Fe", "1a", 0, 0, 0], ["Fe", "1b", 0, 0, 0.5], ["Fe", "1c", 0.5, 0.5, 0], ["Pt", "1d", 0.5, 0.5, 0.5], ["Al", "4i", 0, 0.5, 0.2368]], "relaxed_in": "r²SCAN", "starting_structure": "a calculated one from the Alexandria database"}, "values": {"log_moment_slope_with_log_volume": 2.2, "hydrostatic_bulk_modulus_GPa": 138}, "ground_state": {"method": "r²SCAN", "program": "dft", "energy_above_hull_meV_per_atom": 74, "magnetic_order": "ferrimagnetic"}, "notes_on_the_results": {"notes": ["With 2% less and more volume (steps of 0.02 in ln V), and the shape and atoms relaxed, in the same magnetic order, the pressure changes by +2.86 and −2.64 GPa, which is a bulk modulus of 138 GPa. Each 1% of volume changes a by 0.34% and c by 0.32%.", "The integral of the spin density's size, which is 0.84 μB per atom, changes by −4.54% when squeezed and by +4.28% when stretched, so d ln m/d ln V is 2.20. The net moment changes by −0.049 and +0.039 μB per formula unit."]}, "run_times": {"this_property": ["r²SCAN relaxation in a fixed cell, 7 runs (8 atoms, 864 k-points, spin-polarised): from 10 s (1 step) to 21 s (3 steps) on 16 vCPUs (AMD EPYC), summing to 92 s."]}}